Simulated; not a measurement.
{"formula": "C2H12Cl6N6Sn", "space_group": "C2/c", "property": "orbital make-up of the electronic states", "method": {"name": "r²SCAN+rVV10, with Löwdin's projections of the states", "program": "our DFT code", "known_error": "In our tests on 61 crystals, our DFT code and VASP agreed within 0.05 eV on a centre and 1 point on a share nine times in ten, but another choice of orbitals often changes a share by 10 to 60% of itself, and typically moves a centre by 0.1 eV, or by 0.3 for an early metal's d and 0.7 for a metal's p."}, "notes": ["Our DFT code projects the states on free atoms' orbitals, made orthogonal by Löwdin's method, and our own script averages over energy, so counts and shares are approximate.", "A shell's centre is the mean energy of the middle 80% of its filled states, over all its element's atoms, and its marks are the means around their 10% and 90% points. Its count includes its share of the bonds, so a formally empty shell has one too.", "Energies are from the valence-band top, and states are counted down to −12 eV, or −17 for Sn 5s. A shell may have gaps between its marks, so its centre is a mean and needn't be a level. Weight in a distant band can pull a mark far out, and the centre too.", "The shares of the highest filled and the lowest empty state are means over any states that are degenerate with them. Those within 0.3 eV can differ, since a flatter band nearby can outweigh that state.", "The rest of the states lies in shells that aren't named, such as most elements' outer s, or in no orbital, as between the atoms.", "These states are calculated without spin–orbit coupling, which would split Sn 5p.", "The remaining notes are on the crystal's structure and ground state.", "In a crystal of molecules, the gap in r²SCAN+rVV10 was typically 35 to 45% narrower than by G₀W₀ in our tests."], "caution": "Some of these results are doubtful; see the notes after them.", "values": {"filled_shells": {"Sn 5s": {"electrons_per_atom": 1.1, "centre_eV": -8.02, "lower_mark_eV": -14.7, "upper_mark_eV": -5.9}, "Sn 5p": {"electrons_per_atom": 1.1, "centre_eV": -3.29, "lower_mark_eV": -3.4, "upper_mark_eV": -3.2}, "C 2p": {"electrons_per_atom": 1.8, "centre_eV": -6.05, "lower_mark_eV": -8.6, "upper_mark_eV": -4.6}, "N 2p": {"electrons_per_atom": 4.2, "centre_eV": -4.87, "lower_mark_eV": -9.3, "upper_mark_eV": -0.2}, "H 1s": {"electrons_per_atom": 0.5, "centre_eV": -7.11, "lower_mark_eV": -10.0, "upper_mark_eV": -5.8}, "Cl 3p": {"electrons_per_atom": 5.5, "centre_eV": -1.47, "lower_mark_eV": -3.5, "upper_mark_eV": -0.6}}, "shares_within_0.3_eV_of_the_valence_band_top_percent": {"N 2p": 81, "Cl 3p": 17, "the rest": 1}, "shares_within_0.3_eV_of_the_conduction_band_bottom_percent": {"Cl 3p": 49, "Sn 5s": 43, "the rest": 8}, "shares_of_the_highest_filled_state_percent": {"N 2p": 79, "Cl 3p": 20, "the rest": 1}, "shares_of_the_lowest_empty_state_percent": {"Cl 3p": 46, "Sn 5s": 42, "H 1s": 1, "the rest": 10}}, "structure": {"cell": {"a": 15.005, "b": 8.653, "c": 13.167, "beta": 122.63}, "sites": [["Sn", "4e", 0, 0.1494, 0.25], ["C", "8f", 0.1168, 0.3505, 0.6435], ["N", "8f", 0.0291, 0.3499, 0.6454], ["N", "8f", 0.1613, 0.2175, 0.6434], ["N", "8f", 0.1613, 0.4837, 0.6446], ["H", "8f", 0.0088, 0.2499, 0.862], ["H", "8f", -0.0071, 0.4497, 0.643], ["H", "8f", 0.1208, 0.1174, 0.6267], ["H", "8f", 0.1314, 0.4141, 0.15], ["H", "8f", 0.2202, 0.2172, 0.6275], ["H", "8f", 0.2283, 0.4861, 0.6439], ["Cl", "8f", 0.0778, 0.1496, 0.1275], ["Cl", "8f", 0.1267, 0.0488, 0.8811], ["Cl", "8f", 0.1255, 0.3528, 0.3755]], "relaxed_in": "r²SCAN+rVV10", "starting_structure": "a measured one from the Crystallography Open Database"}, "ground_state": {"method": "r²SCAN+rVV10", "program": "our DFT code", "energy_above_hull_meV_per_atom": 23, "magnetic_order": "none"}, "notes_on_the_results": {"notes": ["What a shell has below the lowest energy that is counted, as in the 2s bands of N, O and F, is left out, so its count can be short. That limit may run through a band here, so the marks and centres of H 1s may depend on it.", "The remaining notes are on the crystal's structure and ground state.", "Its volume ends 6% smaller than in the measured structure from which it began. The calculation leaves out thermal and zero-point expansion."]}, "run_times": {"this_property": ["Our DFT code, r²SCAN+rVV10 single point with density of states (54 atoms, 4×4×4 k-mesh, 8×8×8 k-mesh for the density of states): 5.3 min on 16 vCPUs (Intel Xeon)."]}}